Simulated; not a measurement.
{"formula": "NaScVBr6", "space_group": "P-31c", "property": "electric field gradients and quadrupole couplings", "method": {"name": "r²SCAN+U+rVV10 (U = 1 eV on V)", "program": "dft", "known_error": "In our tests on 74 crystals, none a known magnet or with a U, 83 quadrupole couplings lay typically 10% from the measured ones, but small ones can be far off, and in four salts with nearly degenerate d orbitals Fe's Mössbauer splittings were mostly 1.6 to 3 times too large."}, "notes": ["The gradients are for atoms at rest. Vzz is the tensor's principal value of largest size. A coupling is the size of eQVzz/h, for the isotope's tabulated quadrupole moment Q (Stone, IAEA, INDC(NDS)-0833, 2021).", "The gradients are those of the magnetic state, whose order, uneven filling of the orbitals or slight distortion can give a site a gradient or an asymmetry that the structure's symmetry forbids. Where it makes a site's atoms differ, the largest is given. An NQR line leaves out the hyperfine field of that order, which would split it.", "The remaining notes are on the crystal's structure and ground state.", "In our tests on five chlorides and bromides, the gap in r²SCAN with a U was up to 1.5 eV too narrow.", "r²SCAN+U+rVV10 can choose the wrong magnetic order, or give one to a crystal that really has none."], "caution": "The crystal's structure or ground state is in some doubt; see the notes after the results.", "values": {"sites": {"Na": {"Vzz_1e21_V_per_m2": -0.153, "asymmetry": 0.0, "isotope": "23Na", "quadrupole_coupling_size_MHz": 0.384, "highest_NQR_line_MHz": 0.192}, "Sc": {"Vzz_1e21_V_per_m2": 0.053, "asymmetry": 0.0, "isotope": "45Sc", "quadrupole_coupling_size_MHz": 0.282, "highest_NQR_line_MHz": 0.06}, "V": {"Vzz_1e21_V_per_m2": -0.133, "asymmetry": 0.0, "isotope": "51V", "quadrupole_coupling_size_MHz": 0.167, "highest_NQR_line_MHz": 0.036}, "Br": {"Vzz_1e21_V_per_m2": -15.0, "asymmetry": 0.05, "Vzz_axis": "at 86° to its shortest bond (to Sc)", "isotope": "79Br", "quadrupole_coupling_size_MHz": 112, "highest_NQR_line_MHz": 55.8}}}, "structure": {"cell": {"a": 6.725, "c": 12.827}, "sites": [["Na", "2b", 0, 0, 0], ["Sc", "2c", "1/3", "2/3", 0.25], ["V", "2d", "2/3", "1/3", 0.25], ["Br", "12i", 0.0003, 0.3553, 0.6321]], "relaxed_in": "r²SCAN+U+rVV10 (U = 1 eV on V)", "starting_structure": "a calculated one from the Alexandria database"}, "ground_state": {"method": "r²SCAN+U+rVV10", "program": "dft", "energy_above_hull_meV_per_atom": 14, "magnetic_order": "ferromagnetic", "kind_of_order_is_decided_in_this_method": false}, "notes_on_the_results": {"notes": ["Among the atoms of Br, Vzz lies along 6 different directions.", "By Löwdin's projections, Br's p orbital along the axis of Vzz holds 1.91 electrons, and the two across it 1.79 each on average. These counts move charge from anions to cations, so they compare only between sites with like neighbours, and to about 0.03 electron. In our tests an imbalance of under 0.2 electron followed the gradient poorly.", "The remaining notes are on the crystal's structure and ground state.", "The magnetic order is undecided, since the lowest states are too close to rank with confidence."]}, "run_times": {"this_property": ["r²SCAN+U+rVV10 single point with electric field gradients (18 atoms, 108 k-points, spin-polarised): 37 s on 16 vCPUs (Intel Xeon).", "r²SCAN+U+rVV10 single point (18 atoms, 108 k-points, spin-polarised): 48 s on 16 vCPUs (Intel Xeon).", "Together these used 23 vCPU-minutes."]}}